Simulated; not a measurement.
{"formula": "YMgNi", "space_group": "P-62m", "property": "optical response and colour of a metal", "method": {"name": "r²SCAN", "program": "dft", "known_error": "In our tests on 21 metals, its reflectance near 633 nm missed the measured one by 4 percentage points in the median, but by 19 to 28 in copper, TiN and AuAl₂, and in an earlier test by 38 in VN."}, "notes": ["The spectrum is that of independent particles, without local fields or spin–orbit coupling. The free electrons' damping isn't calculated, but taken as 0.1 eV. The transitions between bands are smeared by 0.1 eV, and their lifetimes, which would smooth peaks and dips, are left out.", "A reflectance is a flat surface's at normal incidence, and the colour is that of its mirror reflection in daylight. They and ε are means over polarisations. The film is free-standing and has that mean ε, and the sunlight is AM1.5G. The sphere is far smaller than the wavelength, and a value for a range is a mean over photon energy.", "The lowest plasmon is taken as the first energy at which ε₁ rises through zero with an ε₂ under 2, or under 5 if that zero is sharp. The strongest peak of energy loss can lie far higher. Over 8 eV ε₁ often grazes zero, so the plasmon can be many eV wide, and another zero could have counted. Its energy hasn't been tested against measurement."], "values": {"unscreened_plasma_energy_of_free_electrons_eV": 3.33, "least_unscreened_plasma_energy_over_polarisations_eV": 2.78, "polarisation_of_plasmon_and_onset": "along c", "lowest_plasmon_eV": 12.96, "interband_onset_eV": null, "reflectance_percent": {"450 nm": 58, "550 nm": 63, "633 nm": 61, "650 nm": 61}, "permittivity_at_633_nm": {"ε1": -6.8, "ε2": 20}, "interband_ε2": {"0.5 eV": 88, "0.75 eV": 61, "1 eV": 34, "1.25 eV": 24, "1.5 eV": 21, "2 eV": 20, "3 eV": 9.8, "5 eV": 3.2}, "plasmonic_quality_−ε1/ε2_at_633_nm": 0.34, "colour_CIELAB": {"L*": 83, "a*": -2, "b*": 3, "C*": 4}, "sunlight_absorbed_by_an_opaque_piece_percent": 35, "daylight_through_a_10_nm_film_percent": 25, "width_of_hyperbolic_range_eV": 0.0, "absorption_of_a_small_sphere_in_water_um2_per_um3": {"400 to 700 nm": 19, "700 to 1350 nm": 5.6}, "mean_interband_ε2_from_800_to_2500_nm": 42}, "structure": {"cell": {"a": 7.287, "c": 3.922}, "sites": [["Y", "3f", 0.4131, 0, 0], ["Mg", "3g", 0.7587, 0, 0.5], ["Ni", "1a", 0, 0, 0], ["Ni", "2d", "1/3", "2/3", 0.5]], "relaxed_in": "r²SCAN", "starting_structure": "a calculated one from the Alexandria database"}, "ground_state": {"method": "r²SCAN", "program": "dft", "energy_above_hull_meV_per_atom": 33, "magnetic_order": "none"}, "notes_on_the_results": {"notes": ["The free electrons' plasma energy is 3.33 eV (2.8 across c and 4.2 along c). The plasmon is given for light polarised along c, where the crystal conducts best. With the transitions between bands, the lowest plasmon lies at 12.96 eV, where that polarisation's ε₁ rises through zero and ε₂, with the free electrons' part, is 0.47.", "For light polarised along c, the ε₂ of the transitions between bands is already over 1 at 0.3 eV, the lowest energy that is looked at, so no onset is given. A clear window, in which it stays under 1 just above the plasmon, is looked for only where the plasmon lies under 5 eV.", "Between 0.5 and 5 eV, a small sphere of it in water absorbs with its most prominent peak at 4.84 eV, where its cross-section for each volume is 145 μm² per μm³ and ε is −2.8 + 3.2i for the polarisation that absorbs most. The sphere's plasmon needs ε₁ near −3.5 and a small ε₂.", "The remaining notes are on the crystal's structure and ground state.", "The crystal lies 33 meV per atom above another structure of this formula, one built by analogy in space group Cmcm."]}, "run_times": {"this_property": ["r²SCAN single point with independent-particle optics (9 atoms, 396 k-points, 144 bands, k·p interpolation between the k-points): 1.9 min on 4 vCPUs (Intel Xeon)."]}}